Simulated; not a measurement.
{"formula": "FeRu4Ga3", "space_group": "I4/mmm", "property": "relaxed structure and formation energy", "method": {"name": "r²SCAN", "program": "dft", "known_error": "On magnetic metals in our tests, it missed measured formation enthalpies by 0.08 eV per atom and volumes by 2% on average. Its competing phases and elements may have used any of our builds. Put on one zero, their energies agreed within 0.13 meV per atom in nine of ten, but about one magnetic run in fifty ended in another state."}, "notes": ["A learned potential took the relaxation's first steps, and DFT finished it. No distortion of lower symmetry was looked for, except any that an order of spins or orbitals brings, so the crystal may be unstable against one.", "The hull is built from a list of measured and predicted phases of these elements, in the same method. Most of those were relaxed by a learned potential and then loosely by DFT, which in a few left the potential's cell as it was.", "In our tests the cohesive energies of 22 transition metals missed by 0.4 eV per atom on average, and a compound carries its elements' errors in proportion.", "The states at the Fermi level are averaged over about 0.1 eV.", "A label such as Ga1 counts that element's sites, in the structure's order.", "Our list of phases has no other structure of this formula, so none was compared.", "r²SCAN puts the magnetic metals Cr, Fe and Co too low in energy beside many of their compounds, so one that has been made can seem unstable, most of all where that element is among its competing phases. In our tests, the formation energies of CoSb, Co₂P, Zr₂Co, HfCo₂, FeGe, FeSi and Cr₃Si lay about 0.1 to 0.2 eV per atom above measured ones, but those of Pt's alloys with Cr or Fe (CrPt₃, FePt, FePt₃ and Fe₃Pt) lay about as far below.", "r²SCAN can give a metal moments that are too large, or that the real one lacks, and can choose the wrong order."], "structure": {"cell": {"a": 4.218, "c": 11.968}, "sites": [["Fe", "2a", 0, 0, 0], ["Ru", "8g", 0, 0.5, 0.1239], ["Ga", "2b", 0, 0, 0.5], ["Ga", "4e", 0, 0, 0.2494]], "relaxed_in": "r²SCAN", "before_relaxation": {"source": "a guess, made by putting other elements into another crystal's structure, and relaxing or resizing it with learned potentials", "space_group": "I4/mmm", "cell": {"a": 4.229, "c": 11.958}, "sites": [["Fe", "2a", 0, 0, 0], ["Ru", "8g", 0, 0.5, 0.1247], ["Ga", "2b", 0, 0, 0.5], ["Ga", "4e", 0, 0, 0.2496]]}}, "values": {"formation_energy_eV_per_atom": -0.28, "energy_above_hull_meV_per_atom": 0, "cohesive_energy_eV_per_atom": 5.08, "band_gap_eV": 0.0, "states_at_fermi_level_per_eV_per_atom": 0.7, "unenhanced_sommerfeld_coefficient_mJ_per_K2_per_mol_of_atoms": 1.65, "density_g_per_cm3": 10.44, "volume_Å3_per_atom": 13.31, "magnetic_order": "antiferromagnetic", "kind_of_order_is_decided_in_this_method": true, "net_moment_μB_per_formula_unit": 0.0, "dimensions_of_bonding": 3, "is_polar": false, "nearest_neighbours_Å": {"Fe–Ru": 2.58, "Ru–Ga": 2.58}, "neighbours": {"Fe": "8 Ru at 2.58 Å and 6 Ga at 2.98 Å", "Ru": "2 Fe at 2.58 Å, 6 Ga (2 at 2.58, 2 at 2.59 and 2 at 2.60 Å) and 6 Ru (1 at 2.97, 4 at 2.98 and 1 at 3.02 Å)", "Ga1": "8 Ru at 2.58 Å, 4 Fe at 2.98 Å and 2 Ga at 3.00 Å", "Ga2": "8 Ru (4 at 2.59 and 4 at 2.60 Å), 5 Ga (4 at 2.98 and 1 at 3.00 Å) and 1 Fe at 2.98 Å"}, "lowest_mixture_of_other_formulas": [{"formula": "Ru2FeGa", "space_group": "Fm-3m", "share_of_atoms": 0.5, "formation_energy_eV_per_atom": -0.226, "structure_is_from": "the Materials Project"}, {"formula": "RuGa2", "space_group": "Fddd", "share_of_atoms": 0.375, "formation_energy_eV_per_atom": -0.439, "structure_is_from": "the Materials Project"}, {"formula": "Ru", "share_of_atoms": 0.125}], "energy_above_that_mixture_meV_per_atom": -3}, "notes_on_the_results": {"notes": ["The formation energy is relative to ferromagnetic bcc Fe, hcp Ru and α-Ga.", "The relaxed crystal is itself among the listed phases, one built by analogy with a form of MnRu₄Ga₃."]}, "run_times": {"relaxation_and_ground_state": ["The learned potential PET-OMat, first guess at the structure, which DFT may not use (8 atoms): 13 s on 4 vCPUs (AMD EPYC).", "r²SCAN single point (8 atoms, 100 k-points, spin-polarised): 10 s on 4 vCPUs (AMD EPYC).", "r²SCAN relaxation (8 atoms, 400 k-points, spin-polarised, 4 steps): 12 s on 16 vCPUs (AMD EPYC).", "r²SCAN single point, 5 runs: from 7 s (8 atoms, 400 k-points, light settings) to 24 s (16 atoms, 200 k-points, spin-polarised, light settings) on 4 vCPUs (AMD EPYC), summing to 80 s.", "r²SCAN single point, 4 runs (16 atoms, spin-polarised): from 11 s (200 k-points, light settings) to 30 s (480 k-points) on 16 vCPUs (AMD EPYC), summing to 78 s.", "r²SCAN relaxation (16 atoms, 200 k-points, spin-polarised, 4 steps): 22 s on 16 vCPUs (AMD EPYC).", "r²SCAN single point with band energies (16 atoms, 480 k-points, bands at 285 k-points, spin-polarised): 66 s on 16 vCPUs (AMD EPYC).", "Together these used 54 vCPU-minutes."]}}